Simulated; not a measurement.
{"formula": "TiMn4Al", "space_group": "F-43m", "property": "magnetic moments under pressure", "method": {"name": "r²SCAN, from cells of slightly less and more volume with the shape and atoms relaxed, at 0 K", "program": "dft", "known_error": "In our tests of r²SCAN on three strongly magnetic metals, the net moment's fall with pressure was within 12% of the measured one in two of them, but three times too small in YFe₂, and in 29 crystals whose d ln m/d ln V was 1 or more, another meta-GGA found no magnetic order in half, and typically differed by a factor of two in the rest."}, "notes": ["r²SCAN can give V, Cr or Mn moments that are too large, or that the real metal lacks, and may then make it far too soft. In one test, on ten metals in which a third or more of the atoms were of those elements and had at least 1 μB, three bulk moduli were 24 to 43% below the measured ones, and the rest within 18%.", "The remaining notes are on the crystal's structure and ground state.", "r²SCAN can give a metal moments that are too large, or that the real one lacks, and can choose the wrong order."], "caution": "The crystal's structure or ground state is in some doubt; see the notes after the results.", "values": {"log_moment_slope_with_log_volume": 2.28, "hydrostatic_bulk_modulus_GPa": 96.8}, "structure": {"cell": {"a": 6.838}, "sites": [["Ti", "4a", 0, 0, 0], ["Mn", "16e", 0.6235, 0.6235, 0.6235], ["Al", "4c", 0.25, 0.25, 0.25]], "relaxed_in": "r²SCAN", "starting_structure": "a calculated one from the Alexandria database"}, "ground_state": {"method": "r²SCAN", "program": "dft", "energy_above_hull_meV_per_atom": 105, "magnetic_order": "antiferromagnetic"}, "notes_on_the_results": {"notes": ["With 2% less and more volume (steps of 0.02 in ln V), and the shape and atoms relaxed, in the same magnetic order, the pressure changes by +2.08 and −1.80 GPa, which is a bulk modulus of 96.8 GPa.", "The integral of the spin density's size, which is 1.77 μB per atom, changes by −4.55% when squeezed and by +4.58% when stretched, so d ln m/d ln V is 2.28.", "The remaining notes are on the crystal's structure and ground state.", "In its magnetic order, a distortion strains the crystal by up to 0.9% and shifts atoms by up to 0.03 Å, which is averaged out in the structure that is given."]}, "run_times": {"this_property": ["r²SCAN relaxation in a fixed cell, 5 runs (12 atoms, 500 k-points, spin-polarised): from 17 s (1 step) to 32 s (4 steps) on 16 vCPUs (AMD EPYC), summing to 2.0 min."]}}